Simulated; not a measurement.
{"formula": "Y3RuO7", "space_group": "C222_1", "property": "orbital make-up of the electronic states", "method": {"name": "r²SCAN, with Löwdin's projections of the states", "program": "our DFT code", "known_error": "In our tests on 61 crystals, our DFT code and VASP agreed within 0.05 eV on a centre and 1 point on a share nine times in ten, but another choice of orbitals often changes a share by 10 to 60% of itself, and typically moves a centre by 0.1 eV, or by 0.3 for an early metal's d and 0.7 for a metal's p."}, "notes": ["Our DFT code projects the states on free atoms' orbitals, made orthogonal by Löwdin's method, and our own script averages over energy, so counts and shares are approximate.", "A shell's centre is the mean energy of the middle 80% of its filled states, over all its element's atoms, and its marks are the means around their 10% and 90% points. Its count includes its share of the bonds, so a formally empty shell has one too.", "What a shell has below the lowest energy that is counted, as in the 2s bands of N, O and F, is left out, so its count can be short.", "Energies are from the valence-band top, and states are counted down to −12 eV. A shell may have gaps between its marks, so its centre is a mean and needn't be a level. Weight in a distant band can pull a mark far out, and the centre too.", "The shares of the highest filled and the lowest empty state are means over any states that are degenerate with them. Those within 0.3 eV can differ, since a flatter band nearby can outweigh that state.", "The rest of the states lies in shells that aren't named, such as most elements' outer s, or in no orbital, as between the atoms. Most metals' empty p shells aren't projected on, so their neighbours' counts and shares take in part of that weight.", "The d shell of Y is wide enough to take in part of the neighbours' states, so its weight in the filled states can be too high.", "The remaining notes are on the crystal's structure and ground state.", "r²SCAN can choose the wrong magnetic order, or give one to a crystal that really has none."], "caution": "The crystal's structure or ground state is in some doubt; see the notes after the results.", "structure": {"cell": {"a": 7.414, "b": 10.412, "c": 7.361}, "sites": [["Y", "4a", 0.0211, 0, 0], ["Y", "8c", 0.2329, 0.2682, 0.7542], ["Ru", "4a", 0.5002, 0, 0], ["O", "4b", 0, 0.1301, 0.25], ["O", "4b", 0, 0.5664, 0.25], ["O", "4b", 0, 0.8622, 0.25], ["O", "8c", 0.187, 0.3752, 0.0341], ["O", "8c", 0.2, 0.3773, 0.4739]], "relaxed_in": "r²SCAN", "starting_structure": "a calculated one from the Alexandria database"}, "values": {"filled_shells": {"Y 4d": {"electrons_per_atom": 1.1, "centre_eV": -2.76, "lower_mark_eV": -4.8, "upper_mark_eV": -1.2}, "Ru 4d": {"electrons_per_atom": 5.5, "centre_eV": -4.08, "lower_mark_eV": -6.1, "upper_mark_eV": -0.3}, "O 2p": {"electrons_per_atom": 4.9, "centre_eV": -2.41, "lower_mark_eV": -5.0, "upper_mark_eV": -0.8}}, "shares_within_0.3_eV_of_the_valence_band_top_percent": {"O 2p": 60, "Ru 4d": 34, "Y 4d": 3, "the rest": 3}, "shares_within_0.3_eV_of_the_conduction_band_bottom_percent": {"Ru 4d": 64, "O 2p": 29, "Y 4d": 3, "the rest": 4}, "shares_of_the_highest_filled_state_percent": {"O 2p": 60, "Ru 4d": 35, "Y 4d": 2, "the rest": 3}, "shares_of_the_lowest_empty_state_percent": {"Ru 4d": 66, "O 2p": 24, "Y 4d": 5, "the rest": 5}}, "ground_state": {"method": "r²SCAN", "program": "our DFT code", "energy_above_hull_meV_per_atom": 0, "magnetic_order": "antiferromagnetic"}, "notes_on_the_results": {"notes": ["The remaining notes are on the crystal's structure and ground state.", "Without a U, the gap in r²SCAN of a compound with moments on an open d shell can be several times too narrow.", "The ground state leaves out spin–orbit coupling, which is strong on Ru, and can change or remove the moments, and with them the order and any gap."]}, "run_times": {"this_property": ["Our DFT code, r²SCAN single point with density of states (22 atoms, 4×4×4 k-mesh, 648-point k-mesh for the density of states, spin-polarised): 4.2 min on 16 vCPUs (AMD EPYC)."]}}